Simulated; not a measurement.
{"formula": "KCe2Ag3S6", "space_group": "C2/m", "property": "band gap", "method": {"name": "HSE06, without phonons or spin–orbit coupling, but for the values that name the coupling", "program": "dft", "known_error": "In our three tests on gaps that end in an empty f level, HSE06 without spin–orbit coupling lay 0 to 1.1 eV above the measured optical gap."}, "notes": ["The change that spin–orbit coupling makes to the gap is from HSE06 made self-consistent with it.", "Coordinates of k are in the reciprocal axes of the conventional cell.", "The remaining notes are on the crystal's structure and ground state.", "r²SCAN leaves the 4f electron of trivalent Ce at the Fermi level, which can make an insulator a metal. A partly filled 4f shell has several states in r²SCAN, and a calculation can end in one that is up to 0.1 eV per atom above the lowest."], "caution": "The crystal's structure or ground state is in some doubt; see the notes after the results.", "structure": {"cell": {"a": 15.776, "b": 4.166, "c": 8.566, "beta": 95.41}, "sites": [["K", "2a", 0, 0, 0], ["Ag", "2c", 0, 0, 0.5], ["Ag", "4i", 0.3401, 0, 0.2291], ["Ce", "4i", 0.3363, 0, 0.6696], ["S", "4i", 0.1659, 0, 0.5498], ["S", "4i", 0.1886, 0, 0.1346], ["S", "4i", 0.4982, 0, 0.2725]], "relaxed_in": "r²SCAN+rVV10", "starting_structure": "a calculated one from the Alexandria database"}, "values": {"band_gap_eV": 1.31, "gap_type": "indirect", "valence_top_at": "zone-boundary point k = (1, 0, −0.5)", "conduction_bottom_at": "zone-boundary point k = (0.5, 0.5, 0)", "least_direct_gap_eV": 1.47, "least_direct_gap_at": "zone-boundary point k = (1, 0, −0.5)", "band_gap_with_spin_orbit_eV": 1.22, "conduction_bottom_with_spin_orbit_at": "near k = (1, 0.44, 0)", "least_direct_gap_with_spin_orbit_eV": 1.36}, "ground_state": {"method": "r²SCAN+rVV10", "program": "dft", "energy_above_hull_meV_per_atom": 89, "band_gap_eV": 0.6, "magnetic_order": "none"}, "notes_on_the_results": {"notes": ["The remaining notes are on the crystal's structure and ground state.", "Its Ce comes out tetravalent, with no moment, which is doubtful in a compound without N, O, F or Cl: in our tests Ce was trivalent in all 30 such compounds that had a gap and a measured structure, though most of their formulas ask for that. So the real crystal, if it exists, may have moments on Ce, and then a narrower gap or none, whatever the method's usual error."]}, "run_times": {"this_property": ["HSE06 single point with band energies, 2 runs (12 atoms): 57 s (25 k-points, bands at 7 k-points) and 4.2 min (80 k-points, bands at 5 k-points) on 16 vCPUs.", "r²SCAN+SOC single point with band energies (12 atoms, 48 k-points, with a search for the band edges over many further k-points): 20 s on 16 vCPUs (Intel Xeon).", "HSE06+SOC single point with band energies (12 atoms, 25 k-points, bands at 3 k-points): 10 min on 16 vCPUs (Intel Xeon).", "r²SCAN single point, 2 runs (12 atoms): 21 s (36 k-points) and 49 s (150 k-points) on 4 vCPUs (Intel Xeon).", "r²SCAN single point with band energies (12 atoms, 80 k-points, bands at 139 k-points): 18 s on 16 vCPUs (Intel Xeon).", "r²SCAN single point with band energies, 2 runs (12 atoms, 80 k-points): 20 s (bands at 10 k-points) and 34 s (bands at 16 k-points) on 4 vCPUs (Intel Xeon).", "Together these used 4.5 vCPU-hours."]}}